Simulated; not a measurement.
{"about": "The threshold displacement energy is the least kinetic energy that one atom of a crystal has to be given for a defect to be left behind. It decides which ions and electrons damage the crystal in plasma etching, ion implantation and electron microscopy, and it depends strongly on the direction of the kick.", "case": "O, bonded to 3 Hf, in HfO2 (monoclinic baddeleyite structure), kicked in one direction (random direction 3, along [0.79 −1 0.68], 33° from pointing at a bonded neighbour)", "series": ["Displacing O, bonded to 3 Hf, in HfO2 (monoclinic baddeleyite structure), as the kick's direction (indexed in axes of about 5.1, 5.2 and 5.3 Å, with β = 99°) changes", "Displacing an atom X, bonded to 3 A, in crystals AX2 of the monoclinic baddeleyite structure, with the kick's direction fixed (random direction 3, along [0.79 −1 0.68], 33° from pointing at a bonded neighbour), as the crystal changes"], "method": "Born–Oppenheimer molecular dynamics in r²SCAN, in VASP (plane waves to 400 eV, the PAW files Hf_pv, O_GW_new, the Γ point alone, no spin, and Gaussian smearing of 0.1 eV), in a cell of 192 atoms at the lattice constants of r²SCAN. One atom of the relaxed crystal is given the kick, and our own velocity Verlet integrator moves the atoms on VASP's forces. Friction on the half of the atoms that lie farthest from the kick stands in for the rest of the crystal. A trajectory ends once every atom is back on a site of its own element, though not necessarily its first one, or once the damage has stopped changing. What is left is then relaxed, and counts as damage if an atom is still out of place and the cell lies over 0.5 eV above the perfect one. The kick is raised in strides of 20%, or more while no atom gets far, and the first stride that leaves damage is halved. Where an atom first went over 1.8 bonds and came back, at under two thirds of the threshold, the kicks 9.5% on either side are tried too.", "limits": "The nuclei are classical and start at rest, with no thermal or zero-point motion, which would blur the threshold. The electrons stay in their lowest state without spin, so excited states and doping play no part. The cell as a whole is neutral, though a vacancy and an interstitial in it can take opposite charges. Damage counts as lasting if it's still there at the end, however small the barrier to its healing, so much of it may not survive at room temperature. A stronger kick doesn't always leave more damage, and a narrow window of damage can be missed between the kicks that were tried, or below them.", "tests_of_the_method": "The cell's size, the friction and the rules for ending a trajectory were tested without DFT, on 180 thresholds in eight classical models of Si, diamond, SiC, GaN, CdTe, quartz and MgO, against longer runs in cells of about 4,000 atoms with no friction, and with the damage relaxed in both. Of the thresholds for any damage, 60% were the same and 86% within 20%, but 8% differed by over a factor of 1.5, and those for a vacancy and an interstitial did about as well. In the same models a search in steps of 9.5% found a lower window of damage in a tenth of the cases, a median 30% lower. The PAW files' errors at short range are from two free atoms' energy in r²SCAN, in VASP at 400 eV, less that with all electrons, in PySCF. Of 24 relaxed vacancy–interstitial pairs that were drawn at random (in Al2O3, AlN, GaAs, Ge, MgO, Si3N4, SiC, SiGe, SiO2), and run for 0.5 ps at about 250 K, 24 lasted. ", "lab_check": "In oxides this method missed its check against measurements. It sets r²SCAN's least threshold for a vacancy and an interstitial, over 10 to 16 directions, against one study's least threshold for each atom, as measured by irradiation with electrons: Al in Al2O3, 16.4 against 18 eV (−9%, Radiation Effects 74, 181 (1983)); O in Al2O3, 21.6 against 76 eV (−72%, Radiation Effects 74, 181 (1983)); O in MgO, 19.7 against 49 eV (−60%, J. Chem. Phys. 90, 807 (1989)). Other measurements for O in Al2O3 run from 40 to 90 eV. The median error is 60%, against a pass mark of 25%. Of the 3 pairs whose measured values differ by a factor of 1.5 or more, 3 are in the right order, against a mark of 80%, and the error in their log ratios is 81% of those ratios' size, against a mark of 50%. That is 3 of the 6 atoms that were planned, and the rest were left out for their cost and their little use in chips. Our damage may be among any element and has to last only a picosecond or less, whereas a measurement is put down to one element, and sees only defects that last far longer. The cause of the miss isn't known. These lowest pairs were each run for 0.5 ps at about 280 K and at 890 K. That of O in Al2O3 healed in one of its two runs, but the next lowest, at 23.7 eV, lasted, as did the other two.", "crystal_in_r²SCAN": {"name": "HfO2 (monoclinic baddeleyite structure)", "axes_in_which_directions_are_indexed_Å": {"a": [5.091, 0.0, -0.01], "b": [0.0, 5.159, 0.0], "c": [-0.857, 0.0, 5.198]}, "volume_per_atom_Å³": 11.37, "masses_Da": {"Hf": 178.49, "O": 16.0}, "shortest_distance_between_the_supercell's_images_Å": 13.4, "the_struck_atom's_bonds_Å": {"Hf": [2.03, 2.04, 2.13]}, "the_struck_atom's_Bader_charge": -1.28, "mean_Bader_charges": {"Hf": 2.63, "O": -1.32}}, "direction": {"name": "random direction 3, along [0.79 −1 0.68], 33° from pointing at a bonded neighbour", "unit_vector": [0.484, -0.722, 0.494], "atoms_near_its_line": [{"element": "Hf", "ahead_Å": 1.74, "aside_Å": 1.08}, {"element": "O", "ahead_Å": 2.61, "aside_Å": 1.04}, {"element": "O", "ahead_Å": 3.84, "aside_Å": 1.2}, {"element": "Hf", "ahead_Å": 4.36, "aside_Å": 1.09}]}, "threshold_displacement_energy_in_r²SCAN": {"for_any_lasting_damage": {"eV": 28.4, "between_eV": [27.1, 29.7]}, "for_a_vacancy_and_an_interstitial": {"eV": 28.4, "between_eV": [27.1, 29.7]}, "about": "Each is the middle of the two kicks that it lies between. The second needs an empty site: one that is left over when as many sites as possible are each given an atom of their own, within 0.8 of their shortest bond, or 0.65 for an atom of another element that has a nearer site. The second is usually sought up to three times the first, or 153 eV. The first also counts switched bonds and swapped atoms, if they cost over 0.5 eV. Either counts damage among any of the crystal's elements, and not only the struck one."}, "kicks_tried_in_r²SCAN": [{"kick_eV": 11.9, "outcome": "no damage: the crystal healed", "farthest_move_of_the_struck_atom_Å": 1.87, "most_kinetic_energy_of_another_atom_eV": 0.8, "fs": 110, "steps": 44, "drift_in_energy_as_percent_of_the_kick": 0.9}, {"kick_eV": 14.3, "outcome": "no damage: the crystal healed", "farthest_move_of_the_struck_atom_Å": 2.06, "most_kinetic_energy_of_another_atom_eV": 1.0, "fs": 95, "steps": 45, "drift_in_energy_as_percent_of_the_kick": 0.9}, {"kick_eV": 17.2, "outcome": "no damage: the crystal healed", "farthest_move_of_the_struck_atom_Å": 2.26, "most_kinetic_energy_of_another_atom_eV": 1.3, "fs": 77, "steps": 47, "drift_in_energy_as_percent_of_the_kick": 0.6}, {"kick_eV": 20.6, "outcome": "no damage: the crystal healed", "farthest_move_of_the_struck_atom_Å": 2.47, "most_kinetic_energy_of_another_atom_eV": 1.7, "fs": 92, "steps": 65, "drift_in_energy_as_percent_of_the_kick": 0.6}, {"kick_eV": 24.8, "outcome": "no damage: the crystal healed", "farthest_move_of_the_struck_atom_Å": 2.77, "most_kinetic_energy_of_another_atom_eV": 2.0, "fs": 256, "steps": 112, "drift_in_energy_as_percent_of_the_kick": 0.7}, {"kick_eV": 27.1, "outcome": "no damage: the crystal healed", "farthest_move_of_the_struck_atom_Å": 3.27, "most_kinetic_energy_of_another_atom_eV": 2.2, "fs": 260, "steps": 118, "drift_in_energy_as_percent_of_the_kick": 0.2}, {"kick_eV": 29.7, "outcome": "damage (empty sites: 1 O; atoms between sites or sharing one: 1 O; atoms that are shifted, but keep their neighbours: 1 O)", "farthest_move_of_the_struck_atom_Å": 5.45, "most_kinetic_energy_of_another_atom_eV": 5.2, "stored_energy_eV": 5.11, "fs": 566, "steps": 209, "drift_in_energy_as_percent_of_the_kick": 1.3}], "course_of_the_weakest_damaging_kick_in_r²SCAN": {"kick_eV": 29.7, "columns": ["fs", "the struck atom's distance from its site, Å", "its kinetic energy, eV", "the cell's potential energy, eV"], "rows": [[2.97, 0.55, 25.78, 3.9], [4.18, 0.76, 21.48, 8.14], [5.44, 0.94, 16.78, 12.61], [8.34, 1.28, 16.72, 10.91], [12.16, 1.7, 18.01, 8.23], [18.36, 2.39, 13.33, 11.85], [28.05, 3.22, 5.53, 17.35], [41.64, 3.96, 3.48, 19.78], [62.87, 4.25, 0.16, 17.47], [93.45, 5.1, 2.71, 17.7], [139.97, 4.91, 0.64, 17.63], [209.62, 4.85, 0.07, 15.27], [314.62, 4.99, 0.09, 14.26], [468.37, 4.92, 0.04, 11.81]], "highest_potential_energy": {"eV": 20.63, "as_percent_of_the_kick": 69, "fs": 46.0, "the_struck_atom's_distance_from_its_site_Å": 4.11}, "most_kinetic_energy_of_another_atom": {"element": "O", "eV": 5.2, "fs": 55.8}, "closest_approaches_Å": {"Hf–Hf": 3.0, "Hf–O": 1.38, "O–O": 1.54}, "error_of_the_PAW_files_for_two_free_atoms_that_close_as_percent_of_the_kick": {"Hf–O": 1.8, "O–O": 0.2}}, "what_it_leaves_in_r²SCAN": {"kick_eV": 29.7, "the_struck_atom_ends": "on another site of its own element, 4.9 Å from its start", "empty_sites": [{"element": "O", "from_the_struck_atom's_site_Å": 0.0}], "atoms_out_of_place": 2, "those_atoms": [{"atom": "another O (number 119)", "moved_Å": 2.29, "nearest_site": "O", "from_that_site_Å": 1.44, "from_the_nearest_empty_site_or_its_periodic_image_Å": 6.76, "neighbours_Å": [["Hf", 2.05], ["Hf", 2.09], ["Hf", 2.17]]}, {"atom": "another O (number 81)", "moved_Å": 0.94, "nearest_site": "O", "from_that_site_Å": 0.94, "from_the_nearest_empty_site_or_its_periodic_image_Å": 6.99, "neighbours_Å": [["Hf", 2.06], ["Hf", 2.11], ["Hf", 2.14]], "note": "It keeps the neighbours that it started with."}], "atoms_that_took_a_like_atom's_site": 1, "stored_energy_eV": 5.11, "stored_as_percent_of_the_kick": 17}, "energies_by_method": {"about": "Single points in VASP, without spin, on the r²SCAN structures from the kick of 29.7 eV, each less the perfect cell's energy in the same method. They show how far the methods agree on the energies behind the threshold, and aren't thresholds themselves.", "potential_energy_of_its_highest_frame": {"r²SCAN": {"eV": 20.63}, "PBEsol": {"eV": 19.4, "percent_over_r²SCAN": -6.0}, "RPBE": {"eV": 20.37, "percent_over_r²SCAN": -1.3}, "HSE06": {"eV": 20.94, "percent_over_r²SCAN": 1.5}, "with_other_settings": {"r²SCAN on four k-points": {"eV": 20.63, "percent_over_r²SCAN": 0.0}}, "the_methods_agree_on_its_sign": true}, "energy_stored_in_the_relaxed_damage": {"r²SCAN": {"eV": 5.11}, "PBEsol": {"eV": 4.9, "percent_over_r²SCAN": -4.0}, "RPBE": {"eV": 4.99, "percent_over_r²SCAN": -2.3}, "HSE06": {"eV": 5.28, "percent_over_r²SCAN": 3.4}, "with_other_settings": {"r²SCAN on four k-points": {"eV": 5.11, "percent_over_r²SCAN": 0.0}}, "the_methods_agree_on_its_sign": true}, "spin": "In r²SCAN, a start from parallel moments on the atoms around the damage finds no lower state with spin."}, "projectiles_from_r²SCAN's_threshold_for_any_damage": {"about": "The least energy with which each could hand a free atom of this element 28.4 eV, in one head-on collision. These aren't a real ion's thresholds: it loses energy on its way in and pushes on several atoms at once, but in a compound can hand on more by way of another element's atom.", "ions_eV": {"H": 127.0, "He": 44.4, "B": 29.5, "F": 28.6, "Ar": 34.8, "As": 49.0, "Xe": 73.3}, "electron_keV": 177.0}, "structures": {"about": "Lengths are in Å, positions are Cartesian, and atoms are counted from 0.", "primitive_cell": {"symbols": ["Hf", "Hf", "Hf", "Hf", "O", "O", "O", "O", "O", "O", "O", "O"], "cell": [[5.0915, 0.0, -0.0104], [0.0, 5.1587, 0.0], [-0.8572, 0.0, 5.1976]], "positions": [[0.4599, 0.216, 4.1151], [3.7744, 4.9427, 1.0721], [3.3457, 2.7954, 3.6709], [0.8885, 2.3634, 1.5163], [0.2476, 3.8289, 0.1092], [3.9866, 1.3299, 5.078], [4.4152, 1.2495, 2.4792], [-0.181, 3.9092, 2.708], [2.0543, 0.856, 0.8077], [2.1799, 4.3027, 4.3795], [2.6085, 3.4354, 1.7807], [1.6257, 1.7234, 3.4065]]}, "struck_atom_of_the_primitive_cell": 8, "supercell_in_primitive_vectors": [[2, 0, 2], [1, -1, -2], [2, 2, 0]], "struck_atom_of_the_supercell": {"number": 8, "starts_at": [2.055, 0.856, 0.809]}, "supercell_after_the_kick_of_29.7_eV": {"symbols": ["Hf", "Hf", "Hf", "Hf", "O", "O", "O", "O", "O", "O", "O", "O", "Hf", "Hf", "Hf", "Hf", "O", "O", "O", "O", "O", "O", "O", "O", "Hf", "Hf", "Hf", "Hf", "O", "O", "O", "O", "O", "O", "O", "O", "Hf", "Hf", "Hf", "Hf", "O", "O", "O", "O", "O", "O", "O", "O", "Hf", "Hf", "Hf", "Hf", "O", "O", "O", "O", "O", "O", "O", "O", "Hf", "Hf", "Hf", "Hf", "O", "O", "O", "O", "O", "O", "O", "O", "Hf", "Hf", "Hf", "Hf", "O", "O", "O", "O", "O", "O", "O", "O", "Hf", "Hf", "Hf", "Hf", "O", "O", "O", "O", "O", "O", "O", "O", "Hf", "Hf", "Hf", "Hf", "O", "O", "O", "O", "O", "O", "O", "O", "Hf", "Hf", "Hf", "Hf", "O", "O", "O", "O", "O", "O", "O", "O", "Hf", "Hf", "Hf", "Hf", "O", "O", "O", "O", "O", "O", "O", "O", "Hf", "Hf", "Hf", "Hf", "O", "O", "O", "O", "O", "O", "O", "O", "Hf", "Hf", "Hf", "Hf", "O", "O", "O", "O", "O", "O", "O", "O", "Hf", "Hf", "Hf", "Hf", "O", "O", "O", "O", "O", "O", "O", "O", "Hf", "Hf", "Hf", "Hf", "O", "O", "O", "O", "O", "O", "O", "O", "Hf", "Hf", "Hf", "Hf", "O", "O", "O", "O", "O", "O", "O", "O"], "cell": [[8.4685, 0.0, 10.3744], [6.806, -5.1587, -10.4056], [10.183, 10.3175, -0.0208]], "positions": [[0.46, 0.21, 4.12], [3.74, 4.96, 1.1], [3.34, 2.76, 3.67], [0.75, 2.54, 1.62], [0.18, 3.86, 0.12], [4.0, 1.34, 5.08], [4.41, 1.22, 2.49], [-0.2, 3.91, 2.74], [1.55, -3.23, 3.44], [2.11, 4.22, 4.36], [2.6, 3.33, 1.73], [1.7, 1.56, 3.2], [6.43, 0.23, -1.11], [9.71, 4.94, -4.16], [9.29, 2.81, -1.56], [6.82, 2.38, -3.7], [6.15, 3.89, -5.09], [9.9, 1.33, -0.17], [10.35, 1.24, -2.75], [5.78, 3.88, -2.46], [7.99, 0.85, -4.4], [8.12, 4.3, -0.84], [8.55, 3.43, -3.45], [7.57, 1.72, -1.81], [5.57, 0.22, 4.12], [8.89, 4.96, 1.06], [8.45, 2.82, 3.67], [6.01, 2.37, 1.53], [5.33, 3.83, 0.14], [9.09, 1.33, 5.03], [9.46, 1.23, 2.44], [4.85, 3.89, 2.71], [7.12, 0.84, 0.81], [7.22, 4.29, 4.36], [7.7, 3.45, 1.77], [6.71, 1.74, 3.41], [4.72, 0.22, 9.29], [8.02, 4.99, 6.23], [7.61, 2.83, 8.82], [5.14, 2.38, 6.7], [4.46, 3.83, 5.3], [8.58, 1.3, 10.37], [8.69, 1.28, 7.62], [4.04, 3.89, 7.88], [6.29, 0.86, 6.0], [6.42, 4.32, 9.51], [6.86, 3.45, 6.97], [5.92, 1.72, 8.6], [5.54, 5.38, 4.11], [8.89, 10.1, 1.07], [8.49, 7.9, 3.67], [6.0, 7.52, 1.52], [5.38, 8.98, 0.09], [9.1, 6.48, 5.07], [9.55, 6.4, 2.43], [4.93, 9.06, 2.69], [7.16, 6.01, 0.8], [7.31, 9.44, 4.36], [7.73, 8.59, 1.75], [6.74, 6.88, 3.4], [11.48, 0.19, -1.15], [14.83, 4.92, -4.14], [14.36, 2.84, -1.51], [11.92, 2.37, -3.7], [11.3, 3.82, -5.12], [15.0, 1.34, -0.14], [15.46, 1.27, -2.74], [10.85, 3.93, -2.53], [13.07, 0.85, -4.4], [13.23, 4.4, -0.87], [13.64, 3.44, -3.44], [12.63, 1.76, -1.78], [10.63, 0.23, 4.06], [13.83, 4.93, 1.18], [13.38, 2.9, 3.6], [11.06, 2.33, 1.41], [10.44, 3.85, 0.06], [14.16, 1.37, 5.07], [14.59, 1.22, 2.48], [10.03, 3.86, 2.66], [12.11, 0.7, 0.77], [12.02, 3.65, 4.95], [12.93, 3.11, 1.43], [11.81, 1.66, 3.27], [9.78, 0.15, 9.13], [13.1, 4.87, 6.33], [12.66, 2.81, 8.95], [10.31, 2.48, 6.65], [9.49, 3.84, 5.28], [13.29, 1.3, 10.31], [13.72, 1.27, 7.68], [9.15, 3.94, 7.9], [11.4, 0.92, 5.98], [11.45, 4.28, 9.68], [11.83, 3.63, 7.3], [10.97, 1.69, 8.67], [11.5, 5.4, -1.13], [14.81, 10.14, -4.14], [14.38, 7.95, -1.53], [11.95, 7.51, -3.74], [11.3, 8.98, -5.13], [15.03, 6.5, -0.12], [15.42, 6.43, -2.72], [10.85, 9.07, -2.58], [13.13, 6.03, -4.41], [13.21, 9.55, -0.71], [13.62, 8.66, -3.39], [12.64, 6.95, -1.81], [10.98, 5.24, 4.0], [14.19, 10.01, 1.11], [13.52, 7.96, 3.67], [11.07, 7.57, 1.5], [10.49, 9.02, 0.06], [14.15, 6.51, 5.07], [14.65, 6.47, 2.47], [10.0, 9.11, 2.67], [12.23, 6.12, 0.75], [12.39, 9.5, 4.39], [12.77, 8.76, 1.79], [12.77, 4.83, 3.07], [9.78, 5.4, 9.31], [13.1, 10.11, 6.25], [12.68, 7.95, 8.85], [10.24, 7.48, 6.65], [9.62, 8.99, 5.29], [13.3, 6.48, 10.28], [13.75, 6.4, 7.69], [9.15, 9.07, 7.88], [11.49, 6.04, 5.89], [11.49, 9.42, 9.57], [11.93, 8.61, 6.96], [10.99, 6.82, 8.54], [15.69, 0.27, 4.11], [19.07, 4.91, 1.03], [18.6, 2.8, 3.64], [16.11, 2.39, 1.5], [15.51, 3.85, 0.09], [19.23, 1.32, 5.04], [19.7, 1.25, 2.46], [15.15, 3.88, 2.69], [17.29, 0.85, 0.82], [17.44, 4.3, 4.35], [17.89, 3.41, 1.75], [16.9, 1.71, 3.39], [16.55, 5.35, -1.09], [19.89, 10.09, -4.17], [19.46, 7.93, -1.56], [17.01, 7.53, -3.7], [16.35, 9.0, -5.1], [20.14, 6.46, -0.16], [20.58, 6.41, -2.75], [15.94, 9.08, -2.5], [18.23, 6.1, -4.47], [18.29, 9.44, -0.86], [18.71, 8.61, -3.43], [17.76, 6.84, -1.83], [15.69, 5.37, 4.08], [19.05, 10.09, 1.04], [18.64, 7.94, 3.63], [16.22, 7.45, 1.49], [15.58, 8.96, 0.09], [19.28, 6.47, 5.03], [19.71, 6.39, 2.43], [15.17, 9.05, 2.68], [17.36, 5.99, 0.77], [17.47, 9.46, 4.33], [17.91, 8.58, 1.75], [16.94, 6.85, 3.39], [14.88, 5.38, 9.3], [18.2, 10.12, 6.2], [17.75, 7.94, 8.81], [15.3, 7.52, 6.68], [14.68, 9.01, 5.28], [18.38, 6.51, 10.22], [18.84, 6.43, 7.61], [14.25, 9.07, 7.88], [16.46, 6.01, 5.99], [16.67, 9.51, 9.53], [17.03, 8.59, 6.92], [16.04, 6.9, 8.59], [20.85, 5.34, 4.07], [24.07, 10.15, 1.02], [23.66, 7.95, 3.67], [21.26, 7.52, 1.46], [20.59, 8.96, 0.04], [24.36, 6.49, 5.05], [24.74, 6.44, 2.46], [20.21, 9.06, 2.65], [22.48, 6.05, 0.75], [22.51, 9.46, 4.36], [22.99, 8.58, 1.74], [21.98, 6.87, 3.37]]}}, "run_times": ["r²SCAN relaxation of the crystal's own cell in VASP (12 atoms): 1,256 s on 16 vCPUs (AMD EPYC).", "r²SCAN relaxation in VASP (192 atoms): 913 s on 32 vCPUs (AMD EPYC).", "a leg of a r²SCAN trajectory in VASP, 11 runs (192 atoms): 4,310 to 7,348 s each on 32 vCPUs (AMD EPYC, Intel Xeon).", "r²SCAN relaxation after a trajectory, in VASP (192 atoms): 1,253 s on 32 vCPUs (AMD EPYC).", "single points in VASP (r²SCAN, PBEsol, RPBE), 3 runs (192 atoms): 356 to 495 s each on 32 vCPUs (AMD EPYC, Intel Xeon).", "single point in VASP (r²SCAN), 4 runs (192 atoms): 310 to 1,663 s each on 32 vCPUs (AMD EPYC, Intel Xeon).", "single points in VASP (r²SCAN, HSE06), 3 runs (192 atoms): 2,518 to 3,857 s each on 32 vCPUs (AMD EPYC, Intel Xeon).", "r²SCAN single point in VASP, with Bader's charges by critic2 (192 atoms): 284 s on 32 vCPUs (AMD EPYC)."]}